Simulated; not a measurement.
{"material": "BaSnO₃/Sr₀.₅Pb₀.₅HfO₃ on Sr₀.₅Pb₀.₅HfO₃(001)", "family": "junctions of perovskite oxides", "design": {"substrate": "Sr0.5Pb0.5HfO3", "face": "001", "first": "BaSnO3", "second": "Sr0.5Pb0.5HfO3"}, "junction": "BaSnO₃/Sr₀.₅Pb₀.₅HfO₃ on Sr₀.₅Pb₀.₅HfO₃(001)", "structure": "perovskite", "substrate": "Sr₀.₅Pb₀.₅HfO₃", "face": "(001)", "method": {"program": "dft", "version": "0.2.0 for most permittivities and relaxations of superlattices", "settings": "PAW at 520 eV. Each layer is relaxed in r²SCAN as a strained bulk crystal. Its band edges are those of a dielectric-dependent hybrid, which is PBE0 with its share of exact exchange set once to the inverse of the layer's electronic permittivity in r²SCAN. r²SCAN adds the shifts from a finer k-mesh and from spin–orbit coupling. The potentials at the atoms of an r²SCAN superlattice line up the two layers, whose middles are held while the interfaces relax, and the barriers are the mean of its two interfaces'."}, "check_against_measurements": {"summary": "The barrier for holes was compared with five measured junctions (Schafranek et al., 2011; Treske et al., 2015; Baniecki et al., 2017; Kim et al., 2019; Hoffmann et al., 2026), which are too few for a verdict. Two of the five are photoemission values that their authors think 0.3 and 0.4 eV too small, and two more junctions were left out since laboratories disagree. Its mean error was 0.58 eV in a value, more than the measured values' mean size of 0.34 eV, and 0.43 eV in a change between two junctions, which beats predicting no change (0.73 eV) only through one of the five. Two barriers calculated as 1.1 eV were measured as 0.16 and 0.30 eV, and one calculated as −0.54 eV as 0.15 eV. HSE06, which hadn't been chosen beforehand, did better on the same five, with 0.37 eV in a value and 0.16 eV in a change. The barrier for electrons did worse than predicting no change, with a mean error of 1.2 eV on six junctions, whose values were derived from valence offsets and gaps, or from tunnelling fits that their authors call underestimates (Kim et al., 2017 and 2019; Cho et al., 2021). Alloys and the gaps are unchecked.", "properties": {"barrier for holes": {"bar": "missed, with too few cases, an error in a change of 0.43 eV, against a bar of 0.35 and 0.73 for predicting no change, and an error in a value of 0.58 eV, against a bar of 0.17", "least_change_taken_as_resolved": "0.75 eV"}}, "failed": {"barrier for electrons": "an error in a change of 0.83 eV, against a bar of 0.13 and 0.27 for predicting no change"}}, "warnings": "An alloy is one small ordered cell, the interfaces are undoped, and the atoms don't vibrate. Whether a layer could be grown, or would relax its strain, separate or take another structure, is untested. Each bulk layer keeps a centre of inversion, so a ferroelectric is calculated unpolarised. The superlattice's free planes can polarise. In five junctions with a titanate, barring their moves in the plane changed the r²SCAN line-up by up to 0.05 eV. Relaxed in the DFT code's r²SCAN, eleven alloys' lattice constants lay from 0.1% below to 0.8% above the interpolated ones, so an alloy's strains can be out by that much. Two B cations in equal amounts are in rock-salt order, whose gap may be far from a random alloy's. The layers share an AO plane at one interface and a BO₂ plane at the other, and the barriers are the mean of the two. Those planes leave no charge even where the cations' valences differ, so any electron gas is left out.", "definitions": "The barrier for electrons is the second layer's conduction edge less the first's, and that for holes is the first's valence edge less the second's. Of the four methods, the last is the result, and the only one that the check against measurements speaks of. The substrate only sets the lattice in the plane. Strain is positive under tension, against a lattice that in an alloy is interpolated linearly between calculated ones.", "barriers_from_the_first_layer_into_the_second_eV": {"r²SCAN": {"electrons": 2.935, "holes": -0.77}, "HSE06": {"electrons": 2.984, "holes": -1.161}, "dielectric-dependent hybrid": {"electrons": 2.938, "holes": -1.276}, "that hybrid with spin–orbit coupling": {"electrons": 2.358, "holes": -1.28}}, "calculated_alignment": "staggered (type II)", "layers": [{"material": "BaSnO₃", "is_an_ordered_model_of_an_alloy": false, "strains_along_the_cell_vectors_in_the_plane_percent": [-0.77, -0.77], "principal_strains_in_the_plane_percent": [-0.77, -0.77], "strain_along_the_growth_percent": 0.5, "mean_bonds_A": {"Sn–O": 2.058}, "mean_B_O_B_angles_degrees": {"in the plane": 180.0, "across the plane": 180.0}, "electronic_permittivity_r2scan": 4.31, "share_of_exact_exchange": 0.232, "orbitals_of_the_edges_r2scan": {"valence": {"O 2p": 1.0}, "conduction": {"O 2s": 0.267, "Sn 5s": 0.683, "Ba 5s": 0.007, "Ba 6s": 0.044}}, "gap_eV": {"r²SCAN": 1.696, "HSE06": 2.652, "dielectric-dependent hybrid": 3.19, "that hybrid with spin–orbit coupling": 3.194}, "structure_before_relaxing_A": {"symbols": ["O", "O", "O", "O", "O", "O", "O", "O", "O", "O", "O", "O", "Sn", "Sn", "Sn", "Sn", "Ba", "Ba", "Ba", "Ba"], "cell": [[5.797, 0.0, 0.0], [0.0, 5.797, 0.0], [0.0, 0.0, 8.300421]], "positions": [[1.304325, 1.594175, -0.207506], [4.202825, 1.304325, 0.207506], [1.594175, 4.492675, -0.207506], [4.492675, 4.202825, 0.207506], [0.289856, 0.0, 2.075105], [2.608644, 2.8985, 2.075105], [1.304325, 1.594175, 4.357717], [4.202825, 1.304325, 3.942704], [1.594175, 4.492675, 4.357717], [4.492675, 4.202825, 3.942704], [-0.289856, 0.0, 6.225316], [3.188356, 2.8985, 6.225316], [0.0, 0.0, 0.0], [2.8985, 2.8985, 0.0], [0.0, 0.0, 4.150211], [2.8985, 2.8985, 4.150211], [2.8985, 0.0, 2.075105], [0.0, 2.8985, 2.075105], [2.8985, 0.0, 6.225316], [0.0, 2.8985, 6.225316]]}, "structure_after_relaxing_A": {"symbols": ["O", "O", "O", "O", "O", "O", "O", "O", "O", "O", "O", "O", "Sn", "Sn", "Sn", "Sn", "Ba", "Ba", "Ba", "Ba"], "cell": [[5.797, 0.0, 0.0], [0.0, 5.797, 0.0], [0.0, 0.0, 8.303448]], "positions": [[1.449158, 1.449341, 8.303503], [4.347658, 1.449159, -5.5e-05], [1.449342, 4.347841, 8.303503], [4.347842, 4.347659, -5.5e-05], [6.1e-05, 8.7e-05, 2.075862], [2.898439, 2.898587, 2.075862], [1.449158, 1.449341, 4.151669], [4.347658, 1.449159, 4.151779], [1.449342, 4.347841, 4.151669], [4.347842, 4.347659, 4.151779], [5.796939, -8.7e-05, 6.227586], [2.898561, 2.898413, 6.227586], [-0.0, 0.0, 0.0], [2.8985, 2.8985, 0.0], [0.0, 0.0, 4.151724], [2.8985, 2.8985, 4.151724], [2.898626, 7.3e-05, 2.075862], [-0.000126, 2.898573, 2.075862], [2.898374, -7.3e-05, 6.227586], [0.000126, 2.898427, 6.227586]]}}, {"material": "Sr₀.₅Pb₀.₅HfO₃", "is_an_ordered_model_of_an_alloy": true, "strains_along_the_cell_vectors_in_the_plane_percent": [0.0, 0.0], "principal_strains_in_the_plane_percent": [0.0, 0.0], "strain_along_the_growth_percent": -0.05, "mean_bonds_A": {"Hf–O": 2.086}, "mean_B_O_B_angles_degrees": {"in the plane": 158.7, "across the plane": 158.4}, "electronic_permittivity_r2scan": 4.86, "share_of_exact_exchange": 0.206, "orbitals_of_the_edges_r2scan": {"valence": {"O 2p": 0.768, "Pb 6s": 0.224}, "conduction": {"O 2s": 0.108, "O 2p": 0.122, "Hf 5s": 0.006, "Hf 6s": 0.013, "Hf 5d": 0.086, "Sr 5s": 0.081, "Pb 6p": 0.578}}, "gap_eV": {"r²SCAN": 3.861, "HSE06": 4.475, "dielectric-dependent hybrid": 4.852, "that hybrid with spin–orbit coupling": 4.271}, "structure_before_relaxing_A": {"symbols": ["O", "O", "O", "O", "O", "O", "O", "O", "O", "O", "O", "O", "Hf", "Hf", "Hf", "Hf", "Sr", "Pb", "Sr", "Pb"], "cell": [[5.797, 0.0, 0.0], [0.0, 5.797, 0.0], [0.0, 0.0, 8.198]], "positions": [[1.304325, 1.594175, -0.204955], [4.202825, 1.304325, 0.204955], [1.594175, 4.492675, -0.204955], [4.492675, 4.202825, 0.204955], [0.289843, 0.0, 2.0495], [2.608657, 2.8985, 2.0495], [1.304325, 1.594175, 4.303955], [4.202825, 1.304325, 3.894045], [1.594175, 4.492675, 4.303955], [4.492675, 4.202825, 3.894045], [-0.289843, 0.0, 6.1485], [3.188343, 2.8985, 6.1485], [0.0, 0.0, 0.0], [2.8985, 2.8985, 0.0], [0.0, 0.0, 4.099], [2.8985, 2.8985, 4.099], [2.8985, 0.0, 2.0495], [0.0, 2.8985, 2.0495], [2.8985, 0.0, 6.1485], [0.0, 2.8985, 6.1485]]}, "structure_after_relaxing_A": {"symbols": ["O", "O", "O", "O", "O", "O", "O", "O", "O", "O", "O", "O", "Hf", "Hf", "Hf", "Hf", "Sr", "Pb", "Sr", "Pb"], "cell": [[5.797, 0.0, 0.0], [0.0, 5.797, 0.0], [0.0, 0.0, 8.193781]], "positions": [[1.29535, 1.6045, 7.865291], [4.149808, 1.253161, 0.254018], [1.647192, 4.543839, 7.939763], [4.50165, 4.1925, 0.32849], [0.390704, 0.072312, 2.048445], [2.514724, 2.939363, 2.048445], [1.29535, 1.6045, 4.425381], [4.149808, 1.253161, 3.842872], [1.647192, 4.543839, 4.350909], [4.50165, 4.1925, 3.7684], [5.406296, -0.072312, 6.145336], [3.282276, 2.857637, 6.145336], [0.0, -0.0, 0.0], [2.8985, 2.8985, 0.0], [0.0, -0.0, 4.096891], [2.8985, 2.8985, 4.096891], [2.922827, -0.126492, 2.048445], [-0.047372, 2.822474, 2.048445], [2.874173, 0.126492, 6.145336], [0.047372, 2.974526, 6.145336]]}}], "superlattice": {"thicknesses_A": {"BaSnO₃": 22.8, "Sr₀.₅Pb₀.₅HfO₃": 26.6}, "atoms_held": [1, 3, 6, 8, 11, 14, 17, 20, 23, 26, 29, 31, 34, 36, 39, 42, 45, 48, 51, 53, 56, 59, 63, 66, 70, 73, 76, 79, 82, 85, 89, 92, 95, 98, 102, 105, 108, 111, 115, 118], "structure_before_relaxing_A": {"symbols": ["O", "O", "O", "O", "O", "O", "O", "O", "O", "O", "O", "O", "O", "O", "O", "O", "O", "O", "O", "O", "O", "O", "O", "O", "O", "O", "O", "O", "O", "O", "O", "O", "O", "Sn", "Sn", "Sn", "Sn", "Sn", "Sn", "Sn", "Sn", "Sn", "Sn", "Sn", "Ba", "Ba", "Ba", "Ba", "Ba", "Ba", "Ba", "Ba", "Ba", "Ba", "Ba", "O", "O", "O", "O", "O", "O", "O", "O", "O", "O", "O", "O", "O", "O", "O", "O", "O", "O", "O", "O", "O", "O", "O", "O", "O", "O", "O", "O", "O", "O", "O", "O", "O", "O", "O", "O", "O", "O", "O", "Hf", "Hf", "Hf", "Hf", "Hf", "Hf", "Hf", "Hf", "Hf", "Hf", "Hf", "Hf", "Hf", "Sr", "Sr", "Sr", "Pb", "Pb", "Pb", "Sr", "Sr", "Sr", "Sr", "Pb", "Pb", "Pb"], "cell": [[5.797, 0.0, 0.0], [0.0, 5.797, 0.0], [0.0, 0.0, 49.46427]], "positions": [[1.449158, 1.449341, 5.5e-05], [1.449158, 1.449341, 8.303503], [1.449158, 1.449341, 16.606951], [4.347658, 1.449159, 8.303393], [4.347658, 1.449159, 16.606841], [1.449342, 4.347841, 5.5e-05], [1.449342, 4.347841, 8.303503], [1.449342, 4.347841, 16.606951], [4.347842, 4.347659, 8.303393], [4.347842, 4.347659, 16.606841], [6.1e-05, 8.7e-05, 2.075862], [6.1e-05, 8.7e-05, 10.37931], [6.1e-05, 8.7e-05, 18.682758], [2.898439, 2.898587, 2.075862], [2.898439, 2.898587, 10.37931], [2.898439, 2.898587, 18.682758], [1.449158, 1.449341, 4.151669], [1.449158, 1.449341, 12.455117], [1.449158, 1.449341, 20.758565], [4.347658, 1.449159, 4.151779], [4.347658, 1.449159, 12.455227], [4.347658, 1.449159, 20.758675], [1.449342, 4.347841, 4.151669], [1.449342, 4.347841, 12.455117], [1.449342, 4.347841, 20.758565], [4.347842, 4.347659, 4.151779], [4.347842, 4.347659, 12.455227], [4.347842, 4.347659, 20.758675], [5.796939, 5.796913, 6.227586], [5.796939, 5.796913, 14.531034], [2.898561, 2.898413, 6.227586], [2.898561, 2.898413, 14.531034], [2.898561, 2.898413, 22.834482], [-0.0, -0.0, -0.0], [-0.0, -0.0, 8.303448], [-0.0, -0.0, 16.606896], [2.8985, 2.8985, 8.303448], [2.8985, 2.8985, 16.606896], [-0.0, -0.0, 4.151724], [-0.0, -0.0, 12.455172], [-0.0, -0.0, 20.75862], [2.8985, 2.8985, 4.151724], [2.8985, 2.8985, 12.455172], [2.8985, 2.8985, 20.75862], [2.898626, 7.3e-05, 2.075862], [2.898626, 7.3e-05, 10.37931], [2.898626, 7.3e-05, 18.682758], [5.796874, 2.898573, 2.075862], [5.796874, 2.898573, 10.37931], [5.796874, 2.898573, 18.682758], [2.898374, 5.796927, 6.227586], [2.898374, 5.796927, 14.531034], [0.000126, 2.898427, 6.227586], [0.000126, 2.898427, 14.531034], [0.000126, 2.898427, 22.834482], [1.29535, 1.6045, 24.554437], [1.29535, 1.6045, 32.748218], [1.29535, 1.6045, 40.941999], [4.149808, 1.253161, 25.136945], [4.149808, 1.253161, 33.330726], [4.149808, 1.253161, 41.524507], [4.149808, 1.253161, 0.254018], [1.647192, 4.543839, 24.628909], [1.647192, 4.543839, 32.82269], [1.647192, 4.543839, 41.016471], [4.50165, 4.1925, 25.211417], [4.50165, 4.1925, 33.405198], [4.50165, 4.1925, 41.598979], [4.50165, 4.1925, 0.32849], [0.390704, 0.072312, 26.931372], [0.390704, 0.072312, 35.125153], [0.390704, 0.072312, 43.318934], [2.514724, 2.939363, 26.931372], [2.514724, 2.939363, 35.125153], [2.514724, 2.939363, 43.318934], [1.29535, 1.6045, 29.308308], [1.29535, 1.6045, 37.502089], [1.29535, 1.6045, 45.69587], [4.149808, 1.253161, 28.725799], [4.149808, 1.253161, 36.91958], [4.149808, 1.253161, 45.113361], [1.647192, 4.543839, 29.233836], [1.647192, 4.543839, 37.427617], [1.647192, 4.543839, 45.621398], [4.50165, 4.1925, 28.651327], [4.50165, 4.1925, 36.845108], [4.50165, 4.1925, 45.038889], [5.406296, 5.724688, 22.834482], [5.406296, 5.724688, 31.028263], [5.406296, 5.724688, 39.222044], [5.406296, 5.724688, 47.415825], [3.282276, 2.857637, 31.028263], [3.282276, 2.857637, 39.222044], [3.282276, 2.857637, 47.415825], [-0.0, -0.0, 24.882927], [-0.0, -0.0, 33.076708], [-0.0, -0.0, 41.270489], [2.8985, 2.8985, 24.882927], [2.8985, 2.8985, 33.076708], [2.8985, 2.8985, 41.270489], [2.8985, 2.8985, -0.0], [-0.0, -0.0, 28.979818], [-0.0, -0.0, 37.173599], [-0.0, -0.0, 45.36738], [2.8985, 2.8985, 28.979818], [2.8985, 2.8985, 37.173599], [2.8985, 2.8985, 45.36738], [2.922827, 5.670508, 26.931372], [2.922827, 5.670508, 35.125153], [2.922827, 5.670508, 43.318934], [5.749628, 2.822474, 26.931372], [5.749628, 2.822474, 35.125153], [5.749628, 2.822474, 43.318934], [2.874173, 0.126492, 22.834482], [2.874173, 0.126492, 31.028263], [2.874173, 0.126492, 39.222044], [2.874173, 0.126492, 47.415825], [0.047372, 2.974526, 31.028263], [0.047372, 2.974526, 39.222044], [0.047372, 2.974526, 47.415825]]}, "structure_after_relaxing_A": {"symbols": ["O", "O", "O", "O", "O", "O", "O", "O", "O", "O", "O", "O", "O", "O", "O", "O", "O", "O", "O", "O", "O", "O", "O", "O", "O", "O", "O", "O", "O", "O", "O", "O", "O", "Sn", "Sn", "Sn", "Sn", "Sn", "Sn", "Sn", "Sn", "Sn", "Sn", "Sn", "Ba", "Ba", "Ba", "Ba", "Ba", "Ba", "Ba", "Ba", "Ba", "Ba", "Ba", "O", "O", "O", "O", "O", "O", "O", "O", "O", "O", "O", "O", "O", "O", "O", "O", "O", "O", "O", "O", "O", "O", "O", "O", "O", "O", "O", "O", "O", "O", "O", "O", "O", "O", "O", "O", "O", "O", "O", "Hf", "Hf", "Hf", "Hf", "Hf", "Hf", "Hf", "Hf", "Hf", "Hf", "Hf", "Hf", "Hf", "Sr", "Sr", "Sr", "Pb", "Pb", "Pb", "Sr", "Sr", "Sr", "Sr", "Pb", "Pb", "Pb"], "cell": [[5.797, 0.0, 0.0], [0.0, 5.797, 0.0], [0.0, 0.0, 49.46427]], "positions": [[1.474997, 1.409255, -0.169564], [1.449158, 1.449341, 8.303503], [1.428217, 1.470729, 16.584794], [4.347658, 1.449159, 8.303393], [4.331379, 1.434746, 16.631907], [1.444946, 4.359705, -0.124976], [1.449342, 4.347841, 8.303503], [1.467057, 4.367144, 16.57946], [4.347842, 4.347659, 8.303393], [4.365748, 4.33009, 16.630921], [0.10787, 0.025834, 2.083606], [6.1e-05, 8.7e-05, 10.37931], [0.065947, -0.007077, 18.681692], [2.802793, 2.878243, 2.092077], [2.898439, 2.898587, 10.37931], [2.826859, 2.900656, 18.680739], [1.448527, 1.450763, 4.214869], [1.449158, 1.449341, 12.455117], [1.536151, 1.361114, 20.866841], [4.349355, 1.450889, 4.120293], [4.347658, 1.449159, 12.455227], [4.413771, 1.513482, 20.661996], [1.448343, 4.349702, 4.191188], [1.449342, 4.347841, 12.455117], [1.410001, 4.307216, 20.851512], [4.350065, 4.349239, 4.103173], [4.347842, 4.347659, 12.455227], [4.266336, 4.428151, 20.703488], [5.768894, 5.791479, 6.231602], [5.796939, 5.796913, 14.531034], [2.926721, 2.905547, 6.230932], [2.898561, 2.898413, 14.531034], [3.043272, 2.849522, 22.801348], [-0.011441, 0.010449, -0.008874], [0.0, 0.0, 8.303448], [0.004967, 0.001125, 16.60584], [2.8985, 2.8985, 8.303448], [2.89246, 2.899981, 16.604881], [0.008139, 0.003747, 4.155677], [0.0, 0.0, 12.455172], [-0.007615, 0.001864, 20.758404], [2.891022, 2.898926, 4.157849], [2.8985, 2.8985, 12.455172], [2.90781, 2.898001, 20.754017], [2.905443, 0.003736, 2.100876], [2.898626, 7.3e-05, 10.37931], [2.9002, 0.004368, 18.682345], [5.789556, 2.90399, 2.094441], [5.796874, 2.898573, 10.37931], [5.793681, 2.905017, 18.66806], [2.899822, 5.797787, 6.232065], [2.898374, 5.796927, 14.531034], [-0.00086, 2.899815, 6.231412], [0.000126, 2.898427, 14.531034], [0.008569, 2.91164, 22.776082], [1.26753, 1.626941, 24.74293], [1.29535, 1.6045, 32.748218], [1.292478, 1.603873, 40.944851], [4.137236, 1.216546, 25.027744], [4.149808, 1.253161, 33.330726], [4.136794, 1.240829, 41.513588], [4.346837, 1.439515, 0.084324], [1.697545, 4.573087, 24.651169], [1.647192, 4.543839, 32.82269], [1.644259, 4.541275, 41.022465], [4.554235, 4.136184, 25.087495], [4.50165, 4.1925, 33.405198], [4.504057, 4.186864, 41.593339], [4.339365, 4.363639, 0.156365], [0.342441, -0.01936, 26.931829], [0.390704, 0.072312, 35.125153], [0.361468, 0.054333, 43.318347], [2.556611, 2.984634, 26.926054], [2.514724, 2.939363, 35.125153], [2.54028, 2.94145, 43.317379], [1.280564, 1.610736, 29.268116], [1.29535, 1.6045, 37.502089], [1.252129, 1.645034, 45.653758], [4.123724, 1.227027, 28.72735], [4.149808, 1.253161, 36.91958], [4.106717, 1.201051, 45.19065], [1.643187, 4.538557, 29.239862], [1.647192, 4.543839, 37.427617], [1.701357, 4.591314, 45.561692], [4.512532, 4.172593, 28.685367], [4.50165, 4.1925, 36.845108], [4.565348, 4.128393, 45.098497], [5.590145, 5.792996, 22.80505], [5.407916, 5.723423, 31.030493], [5.406296, 5.724688, 39.222044], [5.503462, 5.633888, 47.413489], [3.276102, 2.844891, 31.028095], [3.282276, 2.857637, 39.222044], [3.19953, 2.940951, 47.411167], [0.034431, -0.010697, 24.885966], [0.0, 0.0, 33.076708], [-0.005077, 0.00394, 41.264586], [2.89131, 2.876474, 24.877927], [2.8985, 2.8985, 33.076708], [2.902714, 2.895017, 41.265454], [2.906907, 2.903925, -0.006736], [-0.010708, -0.000161, 28.984675], [0.0, 0.0, 37.173599], [0.020547, 0.01319, 45.361315], [2.910986, 2.898051, 28.982826], [2.8985, 2.8985, 37.173599], [2.876731, 2.883604, 45.365355], [2.917566, 5.669536, 26.898346], [2.922827, 5.670508, 35.125153], [2.919945, 5.661175, 43.326567], [5.804339, 2.864326, 26.912349], [5.749628, 2.822474, 35.125153], [5.76477, 2.855987, 43.32895], [2.92436, 0.024314, 22.749521], [2.872472, 0.127955, 31.023325], [2.874173, 0.126492, 39.222044], [2.898246, 0.050614, 47.453438], [0.052035, 2.985303, 31.015304], [0.047372, 2.974526, 39.222044], [-0.068924, 3.061229, 47.437802]]}}, "run_times": ["r²SCAN relaxation of a strained layer in the DFT code, 4 runs (20 atoms): 44 to 64 s each on 16 vCPUs (AMD EPYC, Intel Xeon).", "r²SCAN bands and permittivity of a strained layer in the DFT code, 2 runs (20 atoms): 179 to 298 s each on 16 vCPUs (Intel Xeon).", "r²SCAN, HSE06, dielectric-dependent hybrid and spin–orbit levels of a strained layer in the DFT code, 2 runs (20 atoms): 119 to 188 s each on 16 vCPUs (AMD EPYC, Intel Xeon).", "r²SCAN relaxation of the superlattice (120 atoms): 443 s on 16 vCPUs (Intel Xeon)."]}